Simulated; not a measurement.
{"formula": "Ba2Cu2PuSe5", "space_group": "C2/m", "property": "magnetic ground state among collinear orders", "method": {"name": "r²SCAN+rVV10", "program": "dft", "known_error": "On compounds of Ce, Yb and the actinides in our tests, it told rightly whether a magnet has a net moment or is an antiferromagnet in 29 of 41, and gave moments to 30 of 43 that have no magnetic order."}, "notes": ["The moments are spins alone, and a site's is that within a sphere whose radius is about 0.4 of its atom's shortest bond.", "A label such as Se2 counts that element's sites, in the structure's order.", "A partly filled 5f shell has several states in r²SCAN, and a calculation can end in one that is up to 0.1 eV per atom above the lowest, with another gap and another ranking of the magnetic orders.", "The moments on plutonium are the spins alone, without the orbital moment, which opposes the spin and is usually as large or larger. The real moments on plutonium, and their order, may be quite different, or they may vanish. With five 5f electrons plutonium's real moment is about 1 μB at most, and with six it is zero, so a larger spin here doesn't mean a larger real moment.", "The fillings of the 5f orbitals in these states weren't compared, so some of the difference between them may not be a coupling of the spins.", "r²SCAN puts the filled 5f levels of plutonium too high and the empty ones too low, so the real gap may be much wider than r²SCAN's."], "caution": "Some of these results are doubtful; see the notes after them.", "values": {"magnetic_order": "antiferromagnetic", "kind_of_order_is_decided_in_this_method": true, "net_moment_μB_per_formula_unit": 0.0, "site_moments_μB": {"Cu": [0.08, -0.08], "Pu": [4.4, -4.4], "Se2": [0.06, -0.06], "Se3": [0.07, -0.07]}, "list_of_orders": [{"order": "the ground state's order (spins opposed in none of the Pu–Pu pairs at 4.23 Å, all at 7.30 Å and none at 9.37 Å)", "energy_meV_per_magnetic_atom": -11.3}, {"order": "spins opposed in all of the Pu–Pu pairs at 4.23 Å, half at 7.30 Å and half at 9.37 Å", "energy_meV_per_magnetic_atom": -2.8}, {"order": "spins opposed in none of the Pu–Pu pairs at 4.23 Å, all at 7.30 Å and all at 9.37 Å", "energy_meV_per_magnetic_atom": -2.7}, {"order": "parallel spins", "energy_meV_per_magnetic_atom": 0}]}, "structure": {"cell": {"a": 14.089, "b": 4.197, "c": 9.632, "beta": 115.74}, "sites": [["Ba", "4i", 0.1764, 0, 0.7002], ["Cu", "4i", 0.4491, 0, 0.7109], ["Pu", "2a", 0, 0, 0], ["Se", "2d", 0, 0.5, 0.5], ["Se", "4i", 0.1474, 0, 0.3122], ["Se", "4i", 0.3827, 0, 0.0635]], "relaxed_in": "r²SCAN+rVV10", "starting_structure": "a calculated one, made by putting other elements into a structure from the Materials Project or the Crystallography Open Database and relaxing it with the learned potential PET-OMat"}, "ground_state": {"method": "r²SCAN+rVV10", "program": "dft", "energy_above_hull_meV_per_atom": 0}, "notes_on_the_results": {"notes": ["By their coarse meshes of k-points, the list's energies can be several meV off.", "Spins are parallel out to 4.20 Å, and opposed in all of the Pu–Pu pairs at 7.35 Å and in none at 8.39 Å.", "This is the lowest state found from five collinear starts. The list's distances and energies, per Pu, are from rougher runs with fewer k-points, on the structure relaxed from parallel spins. With the two compared states relaxed and with the full k-points, this state lies 25 meV per Pu below parallel spins. The list leaves out further states, from +1.7 up.", "Its bands and formation energy have no values with spin–orbit coupling, since the further runs for that didn't find the crystal's gap again, even without the coupling.", "The sizes of their spin moments in μB with the coupling, and in brackets without it, are: Pu 4.17 (4.43)."]}}